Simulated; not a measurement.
{"formula": "Cu2CrO4", "space_group": "I4_1/amd", "property": "magnetic ordering temperature, exchange couplings and magnons", "method": {"name": "r²SCAN linear response, with a classical Monte Carlo", "program": "The DFT code and UppASD 6.0.2", "known_error": "On insulators it came within a fifth of the measured ordering temperature for 10 of 16 in our first test, but within a quarter for only 3 of 11 in a second, where it gave 0.5 to 5 times the measured one."}, "notes": ["The spins are turned slightly, with all the electrons free to relax, and the energy is mapped on E = −Σ J e·e over pairs of unit vectors, so a positive J favours parallel spins.", "The response is on a k-mesh of 600 points, with 152 empty bands and a smearing of 0.1 eV.", "The response leaves out the U with which the crystal was relaxed.", "The Curie–Weiss temperature is much rougher than an ordering temperature, and can have the wrong sign where couplings compete.", "The remaining notes are on the crystal's structure and ground state.", "In our tests on ten oxides and oxychlorides of divalent Cu, the gap in r²SCAN with a U missed measured ones by 0.4 eV on average, and was from 1.0 too narrow to 0.4 too wide.", "r²SCAN+U can choose the wrong magnetic order, or give one to a crystal that really has none.", "With a U, an order of the d orbitals can distort a crystal far more than it really does."], "caution": "The crystal's structure or ground state is in some doubt; see the notes after the results.", "values": {"curie_temperature_K": null}, "structure": {"origin_choice": 2, "cell": {"a": 5.591, "c": 9.481}, "sites": [["Cu", "8c", 0, 0, 0], ["Cr", "4b", 0, 0.25, 0.375], ["O", "16h", 0, 0.0057, 0.7359]], "relaxed_in": "r²SCAN+U (U = 3 eV on Cu and 1 eV on Cr)", "starting_structure": "a calculated one from the Open Quantum Materials Database"}, "ground_state": {"method": "r²SCAN+U", "program": "dft", "energy_above_hull_meV_per_atom": 97, "magnetic_order": "ferrimagnetic"}, "notes_on_the_results": {"notes": ["Since this calculation closes the gap, none of the figures below is given as a value.", "In this calculation it is a metal, although the ground state has a gap, so what follows are a metal's couplings and may be far from the insulator's. Its spins are Cr 1.26 μB, within atomic spheres. The moments on Cu (0.54 μB) and O (0.13 μB) count as induced, and not as spins.", "The chief couplings in meV, each with the first atom's number of such neighbours: Cr–Cr +17.3 (4 at 3.67 Å), +9.2 (4 at 5.59 Å), +1.7 (8 at 6.17 Å), +4.5 (8 at 6.69 Å).", "All of one atom's couplings add up to: Cr +152 meV. The model fades them out between 7 and 14 Å, and each sum is of the faded ones, though the chief couplings are given whole.", "In the model this order is stable against every small turn, so no spiral, canting or other order lies lower.", "In a classical Monte Carlo (UppASD) it orders at 481 K, against 588 K in mean field. The Curie–Weiss temperature is +588 K.", "Magnons, by UppASD's linear spin-wave theory without anisotropy: their band is 327 meV wide, and no stiffness is given for the long waves, since it would rest on the net moment, and these spins don't add up to the crystal's. The higher magnons would be broadened by the electrons' spin flips.", "The remaining notes are on the crystal's structure and ground state.", "The crystal's relaxation moved far from the starting structure.", "The crystal's relaxation began in space group Fd-3m with 14 atoms in the primitive cell, and didn't keep that symmetry."]}, "run_times": {"this_property": ["r²SCAN single point (14 atoms, 5×5×5 k-mesh, spin-polarised, light settings): 16 s on 4 vCPUs (AMD EPYC).", "r²SCAN single point with exchange couplings (14 atoms, 600 k-points, spin-polarised): 23 min on 16 vCPUs (AMD EPYC).", "UppASD, classical Heisenberg Monte Carlo temperature scan with the model's ground state and spin waves (2 spins and 146 couplings per cell, supercells of some thousands of spins): 31 s on 16 vCPUs (AMD EPYC).", "Together these used 6.3 vCPU-hours."]}}